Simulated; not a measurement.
{"formula": "Mn2GaV2Se8", "space_group": "Imm2", "property": "relaxed structure and formation energy", "method": {"name": "r²SCAN", "program": "dft", "known_error": "On magnetic metals in our tests, it missed measured formation enthalpies by 0.08 eV per atom and volumes by 2% on average. Its competing phases and elements may have used any of our builds. Put on one zero, their energies agreed within 0.13 meV per atom in nine of ten, but about one magnetic run in fifty ended in another state."}, "notes": ["The hull is built from a list of measured and predicted phases of these elements, in the same method. Most of those were relaxed by a learned potential and then loosely by DFT, which in a few left the potential's cell as it was.", "In our tests the cohesive energies of 22 transition metals missed by 0.4 eV per atom on average, and a compound carries its elements' errors in proportion.", "A label such as Se1 counts that element's sites, in the structure's order.", "Our list of phases has no other structure of this formula, so none was compared.", "Without a U, r²SCAN can turn an insulating sulfide or selenide with moments into a metal, as r²SCAN did GaV₄S₈ in our tests, though most such metals had no gap in HSE06 either.", "r²SCAN can give a metal moments that are too large, or that the real one lacks, and can choose the wrong order."], "caution": "Some of these results are doubtful; see the notes after them.", "values": {"formation_energy_eV_per_atom": -0.829, "energy_above_hull_meV_per_atom": 6, "cohesive_energy_eV_per_atom": 3.82, "band_gap_eV": 0.0, "states_at_fermi_level_per_eV_per_atom": 0.24, "unenhanced_sommerfeld_coefficient_mJ_per_K2_per_mol_of_atoms": 0.56, "density_g_per_cm3": 5.3, "volume_Å3_per_atom": 22.03, "magnetic_order": "ferromagnetic", "kind_of_order_is_decided_in_this_method": true, "net_moment_μB_per_formula_unit": 11.0, "dimensions_of_bonding": 3, "is_polar": true, "nearest_neighbours_Å": {"Ga–Se": 2.43, "V–Se": 2.43, "Mn–Se": 2.48}, "neighbours": {"Mn": "6 Se at 2.48 to 2.66 Å [MnSe₆ octahedron, angles 82 to 95°]", "Ga": "4 Se (2 at 2.43 and 2 at 2.44 Å) [GaSe₄ tetrahedron, angles 103 to 114°]", "V": "6 Se at 2.43 to 2.66 Å and 1 V at 3.14 Å [VSe₆ octahedron, angles 77 to 100°]", "Se1": "2 Mn at 2.48 Å and 1 V at 2.50 Å", "Se2": "1 Ga at 2.44 Å, 2 Mn at 2.59 Å and 1 V at 2.64 Å", "Se3": "2 V at 2.43 Å and 1 Mn at 2.55 Å", "Se4": "1 Ga at 2.43 Å, 2 V at 2.66 Å and 1 Mn at 2.66 Å"}, "shortest_distances_of_other_pairs_Å": {"Mn–V": 3.46, "Mn–Mn": 3.55}, "lowest_mixture_of_other_formulas": [{"formula": "V5Se8", "space_group": "C2/m", "share_of_atoms": 0.4, "formation_energy_eV_per_atom": -0.98, "structure_is_from": "the Materials Project"}, {"formula": "MnSe2", "space_group": "P-3m1", "share_of_atoms": 0.3, "formation_energy_eV_per_atom": -0.675, "structure_is_by_analogy": true}, {"formula": "MnGa2Se4", "space_group": "I-4", "share_of_atoms": 0.269, "formation_energy_eV_per_atom": -0.787, "structure_is_from": "the Materials Project"}, {"formula": "MnSe", "space_group": "F-43m", "share_of_atoms": 0.031, "formation_energy_eV_per_atom": -0.94, "structure_is_from": "the Materials Project"}], "energy_above_that_mixture_meV_per_atom": 6}, "structure": {"cell": {"a": 7.288, "b": 7.392, "c": 10.63}, "sites": [["Mn", "4d", 0, 0.2401, 0], ["Ga", "2a", 0, 0, 0.3736], ["V", "4c", 0.2156, 0, 0.7624], ["Se", "4c", 0.237, 0, -0.0026], ["Se", "4c", 0.2623, 0, 0.5157], ["Se", "4d", 0, 0.2516, 0.7606], ["Se", "4d", 0, 0.2752, 0.2494]], "relaxed_in": "r²SCAN", "before_relaxation": {"source": "a guess, made by putting other elements into another crystal's structure, and relaxing or resizing it with learned potentials", "space_group": "Imm2", "cell": {"a": 7.331, "b": 7.441, "c": 10.409}, "sites": [["Mn", "4d", 0, 0.2333, 0], ["Ga", "2a", 0, 0, 0.3788], ["V", "4c", 0.2176, 0, 0.7676], ["Se", "4c", 0.2449, 0, 0.0045], ["Se", "4c", 0.2661, 0, 0.516], ["Se", "4d", 0, 0.2485, 0.7547], ["Se", "4d", 0, 0.2748, 0.2515]]}}, "notes_on_the_results": {"notes": ["DFT reaches this structure both by itself and after a learned potential has taken the relaxation's first steps. No distortion of lower symmetry was looked for, except any that an order of spins or orbitals brings, so the crystal may be unstable against one.", "The states at the Fermi level are averaged over about 0.1 eV. Its bands overlap so little that this average may be what gives it most of them, so they and the Sommerfeld coefficient are only rough.", "Through its 6 Se, Mn shares edges with 2 Mn and 4 V, and corners with 3 Ga. Through its 4 Se, Ga shares corners with 6 Mn and 6 V. Through its 6 Se, V shares edges with 4 Mn and 2 V, and corners with 3 Ga.", "The formation energy is relative to antiferromagnetic δ-Mn (lower in r²SCAN than its usual form), α-Ga, bcc V and trigonal Se.", "The MnSe₂ in the mixture lies 46 meV per atom below a measured form, which is in space group Pa-3 (COD 1010097).", "The MnSe in the mixture lies 40 meV per atom below its usual form, which is in space group Fm-3m (COD 1541251).", "The relaxed crystal is itself among the listed phases, one built by analogy with a form of GaCr₂V₂Se₈.", "It has no gap, as the valence and conduction bands overlap, by at least 0.07 eV."]}, "run_times": {"relaxation_and_ground_state": ["The learned potential PET-OMat, first guess at the structure, which DFT may not use (13 atoms): 13 s on 4 vCPUs (AMD EPYC).", "r²SCAN single point, 2 runs (13 atoms, spin-polarised): 25 s (48 k-points) and 26 s (45 k-points) on 4 vCPUs (AMD EPYC).", "r²SCAN single point, 32 runs (spin-polarised): from 15 s (13 atoms, 192 k-points, light settings) to 2.5 min (13 atoms, 180 k-points, light settings) on 16 vCPUs (AMD EPYC), summing to 22 min.", "r²SCAN relaxation, with its SCF unconverged (13 atoms, 144 k-points, spin-polarised): 2.8 min on 16 vCPUs (AMD EPYC).", "r²SCAN relaxation (13 atoms, 144 k-points, spin-polarised, 9 steps): 15 min on 16 vCPUs (AMD EPYC).", "r²SCAN relaxation, 7 runs (spin-polarised): from 25 s (13 atoms, 72 k-points, 6 steps) to 2.1 min (26 atoms, 72 k-points, 7 steps) on 16 vCPUs (AMD EPYC), summing to 7.4 min.", "r²SCAN single point with band energies, 4 runs (13 atoms, 300 k-points, spin-polarised): from 31 s (bands at 4 k-points) to 71 s (bands at 153 k-points) on 16 vCPUs (AMD EPYC), summing to 3.1 min.", "Together these used 13 vCPU-hours."]}}